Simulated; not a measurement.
{"formula": "Sc4IrAu3", "space_group": "P4/mmm", "property": "Mössbauer parameters", "of": {"nucleus": "197Au"}, "method": {"name": "r²SCAN", "program": "dft", "known_error": "Those of linear gold(I) were 11 to 38% too small, and those of square-planar gold(III) up to 1.9 mm/s off, most of all where the measured one is near zero."}, "notes": ["Spin–orbit coupling is left out, which can move the gradients at and beside Ir and Au. In our tests it moved some heavy elements' by next to nothing, and Bi's in Bi₂Se₃ by over half.", "The line was fitted to shifts from −1.47 to +2.45 mm/s, so one outside that range may be further off."], "caution": "Some of these results are doubtful; see the notes after them.", "values": {"sites": {"Au1": {"isomer_shift_mm_per_s": null, "quadrupole_splitting_mm_per_s": 0.03}, "Au2": {"isomer_shift_mm_per_s": null, "quadrupole_splitting_mm_per_s": -0.15, "Vzz_1e21_V_per_m2": -1.42, "asymmetry": 0, "Vzz_axis": "along c"}}}, "structure": {"cell": {"a": 3.302, "c": 13.684}, "sites": [["Sc", "2g", 0, 0, 0.1151], ["Sc", "2g", 0, 0, 0.3717], ["Ir", "1c", 0.5, 0.5, 0], ["Au", "1d", 0.5, 0.5, 0.5], ["Au", "2h", 0.5, 0.5, 0.2453]], "relaxed_in": "r²SCAN", "starting_structure": "a calculated one from the Alexandria database"}, "ground_state": {"method": "r²SCAN", "program": "dft", "energy_above_hull_meV_per_atom": 17, "magnetic_order": "none"}, "notes_on_the_results": {"notes": ["The parameters are for atoms at rest. Velocities are for the γ ray of 77.3 keV. The splitting has the sign of eQVzz, for the ground level's tabulated quadrupole moment Q of +547 mb (Stone, IAEA, INDC(NDS)-0833, 2021). A site's number counts its element's sites in the structure's order.", "At Au1 the isomer shift comes out as +5.76 mm/s.", "At Au1, a coarser mesh of k-points changes the quadrupole splitting by 0.03 mm/s.", "So its gradient, in 10²¹ V/m², isn't given as a value: Vzz = +0.27 along c and η = 0.", "At Au2 the isomer shift comes out as +5.66 mm/s.", "By Löwdin's projections in the DFT code, Au1's d orbitals hold 9.60 electrons, and dxy + dx²−y² − (dxz + dyz)/2 − dz² is +0.01, with z along the axis of Vzz; Au2's d orbitals hold 9.60 electrons, and dxy + dx²−y² − (dxz + dyz)/2 − dz² is +0.01, with z along the axis of Vzz. These counts move charge from anions to cations, so they compare only between sites with like neighbours, and to about 0.03 electron. A positive imbalance makes Vzz more positive, but uneven p orbitals, which aren't counted, often outweigh it.", "The isomer shift is against a source in Pt, from the density at the nucleus by a straight line that is fitted to the measured shifts of 12 sites. It misses those by nearly a fifth of their range, so the shift isn't given as a value."]}, "run_times": {"this_property": ["r²SCAN single point with electric field gradients (8 atoms, 2,592 k-points): 66 s on 4 vCPUs (Intel Xeon).", "r²SCAN single point with electric field gradients on a coarser k-mesh as a check (8 atoms, 1,200 k-points): 60 s on 4 vCPUs (Intel Xeon).", "r²SCAN single point (8 atoms, 576 k-points): 25 s on 4 vCPUs (AMD EPYC).", "Together these used 10 vCPU-minutes."]}}